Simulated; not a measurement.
{"formula": "Ba7Zr(BO3)6", "space_group": "R-3", "property": "point defect", "of": {"defect": "interstitial H"}, "method": {"name": "r²SCAN supercell at one k-point, searched from several starting structures in PBEsol, relaxed in VASP, given its energies by single points in our DFT code, corrected for its size, and set against HSE06's band edges", "program": "VASP 6.6.1 for the supercells' structures, with our DFT code for their energies, our DFT code for the band edges and the permittivity, and pydefect 0.10.1 for the correction", "known_error": "Hydrogen's levels were 0.07 eV from measured ones on average in eight semiconductors, though in wide gaps it came out deep where a shallow state is also seen; formation energies were 0.5 eV off for Schottky and Frenkel pairs, nearly all in halides, and a like calculation of neutral oxygen vacancies was 0.8 eV off. All those tests but the oxygen vacancies' had VASP's energies for the supercells, and not our DFT code's. The cells weren't relaxed again in our DFT code, which would usually change the energies only slightly."}, "notes": ["Charges from +1 to −1 were calculated, in a supercell of 64 atoms whose images lie 10.0 Å apart. There, at one mean-value k-point, away from Γ, VASP relaxed eleven defect structures with PBEsol, and then, with r²SCAN, the best at each charge that the defect held. A relaxation stops, often at its first step in the second functional, once it is predicted to gain under 4 meV more in the first or 8 meV in the second, and that gain is counted. One that runs out of steps may have up to 50 meV left. The size correction (after Kumagai and Oba) uses a static permittivity of 12.1 to 12.5 by axis.", "Only its likeliest places were calculated, so a lower one may have been missed. Only the nearest neighbours are listed, so longer bonds may be left out. HSE06 often makes so wide a gap too narrow, by a few tenths of an eV or, in the widest, by over 2 eV, so levels may lie further from one edge or both than is given, and one just inside the true gap may be missed. The edges' error also passes into the formation energies of charged states, and of those with a shallow or localised carrier.", "The remaining notes are on the crystal's structure and ground state.", "The gap in r²SCAN is typically 20 to 30% too narrow, by our tests."], "values": {"host_band_gap_eV": 5.74, "stable_charges": [1, -1], "transition_levels": [{"charges": "+1/-1", "above_valence_band_eV": 3.38, "below_conduction_band_eV": 2.36}], "formation_energy_with_fermi_level_at_valence_band_top_eV": {"+1": -1.59, "-1": 5.18}, "formation_energy_with_fermi_level_in_mid_gap_eV": 1.28, "growth_for_these_energies": {"favours_the_defect": "most", "chemical_potentials_from_elements_at_0_K_eV": {"H": -0.71}, "in_equilibrium_with": ["H₂ gas at 1000 K and 1 bar"]}}, "structure": {"cell": {"a": 13.146, "c": 9.697}, "sites": [["Ba", "3a", 0, 0, 0], ["Ba", "18f", 0.0396, 0.4667, 0.309], ["Zr", "3b", 0, 0, 0.5], ["B", "18f", 0.0583, 0.1952, 0.248], ["O", "18f", -0.0032, 0.7459, 0.7961], ["O", "18f", 0.0382, 0.1495, 0.3839], ["O", "18f", 0.0443, 0.8656, 0.1677]], "relaxed_in": "r²SCAN", "starting_structure": "a guess, made by putting other elements into another crystal's structure, and relaxing or resizing it with learned potentials"}, "ground_state": {"method": "r²SCAN", "program": "our DFT code", "energy_above_hull_meV_per_atom": 0, "magnetic_order": "none"}, "notes_on_the_results": {"notes": ["Aligned by the mean electrostatic potential, HSE06's valence-band top lies 0.82 eV below r²SCAN's, and its conduction-band bottom 0.39 eV above r²SCAN's, whose gap is 4.53 eV with the supercell's settings. Unless it is said below, a deep level stays put while those edges move, so its depth changes by that edge's shift.", "The formation energies and levels are from single points in our DFT code with r²SCAN, at the same k-point, on the structures that VASP relaxed: the perfect cell's and the defect's at charges of +1, 0 and −1. The elements' energies are our DFT code's too, as the chemical potentials are. The structures, the spins and the orbitals that decide which states count are VASP's. So are r²SCAN's own gap and band edges above.", "The level (+1/−1) takes more than one electron at once (negative U), and there the charge 0 lies 1.38 eV higher.", "At a charge of +1, it has 1 O at 1.02 Å, and one O atom has moved 0.9 Å towards it. At a charge of −1, it has 1 B at 1.32 Å.", "With the Fermi level at the valence-band top, the formation energy is 3.17 eV at a charge of 0. By these runs that charge is never stable.", "H₂ is taken as no richer than at 1000 K and 1 bar, and all else is at 0 K. Steam and hydrogen's other gaseous compounds are counted only as solids at 0 K, so in a crystal that hydrogen reduces easily the true formation energy is higher. With the Fermi level less than 1.59 eV above the valence-band top, or less than 0.56 eV below the conduction-band bottom, its energy is below zero, so it would form until it had pushed the Fermi level back."]}, "run_times": {"this_property": ["Our DFT code, r²SCAN single point (32 atoms, 3×3×3 k-mesh): 19 s on 4 vCPUs (Intel Xeon).", "Our DFT code, HSE06 single point with band energies (32 atoms, 3×3×3 k-mesh, bands at 1 k-point): 2.6 min on 16 vCPUs (AMD EPYC).", "Our DFT code, r²SCAN single point with band energies (32 atoms, 54 k-points, bands at 4 k-points): 10 s on 16 vCPUs (AMD EPYC).", "Our DFT code, r²SCAN DFPT Γ-point phonons, permittivity and Born charges with their ground state (32 atoms, 3×3×3 k-mesh, further k-points of its own for the field's response): 58 s on 16 vCPUs (AMD EPYC).", "pydefect, finite-size charge corrections, 13 runs: 2 to 3 s each on 4 vCPUs (AMD EPYC), summing to 34 s.", "Our DFT code, r²SCAN single point, 4 runs (1 k-point): from 17 s (65 atoms, charged cell) to 36 s (65 atoms, spin-polarised) on 4 vCPUs (Intel Xeon), summing to 1.7 min.", "Its runs, timed or not, include those on the perfect crystal, and any on an element, but not those behind its hull of competing phases."]}}